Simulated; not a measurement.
{"material": "β-Al₀.₂₅Ga₁.₇₅O₃/β-AlIn₀.₂₅Ga₀.₇₅O₃ on β-AlIn₀.₂₅Ga₀.₇₅O₃(001)", "family": "junctions of β-Ga₂O₃'s alloys", "design": {"substrate": "beta-AlIn0.25Ga0.75O3", "face": "001", "first": "beta-Al0.25Ga1.75O3", "second": "beta-AlIn0.25Ga0.75O3"}, "junction": "β-Al₀.₂₅Ga₁.₇₅O₃/β-AlIn₀.₂₅Ga₀.₇₅O₃ on β-AlIn₀.₂₅Ga₀.₇₅O₃(001)", "structure": "β-gallia", "substrate": "β-AlIn₀.₂₅Ga₀.₇₅O₃", "face": "(001)", "method": {"program": "dft", "version": "0.2.0 for most permittivities and relaxations of superlattices", "settings": "PAW at 520 eV. Each layer is relaxed in r²SCAN as a strained bulk crystal. Its band edges are those of a dielectric-dependent hybrid, which is PBE0 with its share of exact exchange set once to the inverse of the layer's electronic permittivity in r²SCAN. r²SCAN adds the shifts from a finer k-mesh and from spin–orbit coupling. The potentials at the atoms of an r²SCAN superlattice line up the two layers, whose middles are held while the interfaces relax, and the barriers are the mean of its two interfaces'."}, "check_against_measurements": {"summary": "The barrier for electrons was compared with 10 measured junctions of β-(Al,Ga)₂O₃ on β-Ga₂O₃ (Bhuiyan et al., 2020, 2021 and 2023; Wakabayashi et al., 2018), each a valence offset from photoemission plus measured gaps, with up to 52% Al, which was rounded to eighths. Its mean error was 0.07 eV in a value and 0.12 eV in a change between two junctions, but nine of the ten come from one laboratory and are uncertain by 0.15 to 0.2 eV, and four are on (100), which isn't offered here since its calculated value depends by up to 0.2 eV on where the alloy's cell is cut. The barrier for holes, on which the type of alignment rests, failed its check, and the face's effect, alloys with In or more Al, other substrates and the gaps are unchecked.", "properties": {"barrier for electrons": {"bar": "met", "least_change_taken_as_resolved": "0.2 eV"}}, "failed": {"barrier for holes": "an error in a change of 0.133 eV, against a bar of 0.06 and 0.125 for predicting no change"}}, "warnings": "An alloy is one small ordered cell, the interfaces are undoped, and the atoms don't vibrate. Whether a layer could be grown, or would relax its strain, separate or take another structure, is untested.", "definitions": "The barrier for electrons is the second layer's conduction edge less the first's, and that for holes is the first's valence edge less the second's. Of the four methods, the last is the result, and the only one that the check against measurements speaks of. The substrate only sets the lattice in the plane. Strain is positive under tension, against a lattice that in an alloy is interpolated linearly between calculated ones.", "barriers_from_the_first_layer_into_the_second_eV": {"r²SCAN": {"electrons": 0.293, "holes": -0.028}, "HSE06": {"electrons": 0.237, "holes": -0.006}, "dielectric-dependent hybrid": {"electrons": 0.313, "holes": 0.144}, "that hybrid with spin–orbit coupling": {"electrons": 0.313, "holes": 0.144}}, "calculated_alignment": "straddling (type I)", "layers": [{"material": "β-Al₀.₂₅Ga₁.₇₅O₃", "is_an_ordered_model_of_an_alloy": true, "strains_along_the_cell_vectors_in_the_plane_percent": [0.12, -0.07], "principal_strains_in_the_plane_percent": [-0.07, 0.12], "strain_along_the_growth_percent": -0.06, "mean_bonds_A": {"Al–O": 1.944, "Ga–O": 1.994, "Ga–O in tetrahedra": 1.844}, "electronic_permittivity_r2scan": 3.66, "share_of_exact_exchange": 0.273, "orbitals_of_the_edges_r2scan": {"valence": {"O 2p": 0.985, "Ga 4p": 0.006, "Ga 3d": 0.006}, "conduction": {"O 2s": 0.314, "O 2p": 0.026, "Al 3s": 0.04, "Ga 4s": 0.607, "Ga 4p": 0.013}}, "gap_eV": {"r²SCAN": 3.197, "HSE06": 4.336, "dielectric-dependent hybrid": 5.295, "that hybrid with spin–orbit coupling": 5.295}, "structure_before_relaxing_A": {"symbols": ["O", "O", "O", "O", "O", "O", "O", "O", "O", "O", "O", "O", "Al", "Ga", "Ga", "Ga", "Ga", "Ga", "Ga", "Ga"], "cell": [[12.213, 0.0, 0.0], [0.0, 3.021, 0.0], [-1.383602, 0.0, 5.616091]], "positions": [[1.862949, 0.0, 0.61777], [7.969449, 1.5105, 0.61777], [5.702062, 0.0, 1.443336], [11.808562, 1.5105, 1.443336], [9.495517, 0.0, 2.454232], [3.389017, 1.5105, 2.454232], [1.333881, 0.0, 3.161859], [7.440381, 1.5105, 3.161859], [5.127335, 0.0, 4.172756], [-0.979165, 1.5105, 4.172756], [8.966449, 0.0, 4.998321], [2.859949, 1.5105, 4.998321], [7.626129, 0.0, 1.763453], [1.519629, 1.5105, 1.763453], [3.203269, 0.0, 3.852639], [9.309769, 1.5105, 3.852639], [10.830192, 0.0, 1.151299], [4.723692, 1.5105, 1.151299], [-0.000794, 0.0, 4.464793], [6.105706, 1.5105, 4.464793]]}, "structure_after_relaxing_A": {"symbols": ["O", "O", "O", "O", "O", "O", "O", "O", "O", "O", "O", "O", "Al", "Ga", "Ga", "Ga", "Ga", "Ga", "Ga", "Ga"], "cell": [[12.213, 0.0, 0.0], [0.0, 3.021, 0.0], [-1.391667, 0.0, 5.613914]], "positions": [[1.848796, 0.0, 0.604147], [7.927935, 1.5105, 0.665675], [5.773175, 0.0, 1.457917], [11.79867, 1.5105, 1.433006], [9.430799, -0.0, 2.413372], [3.402076, 1.5105, 2.452058], [1.338803, 0.0, 3.164153], [7.424839, 1.5105, 3.122542], [5.138576, 0.0, 4.186176], [-1.013378, 1.5105, 4.156325], [8.927792, -0.0, 4.986016], [2.878016, 1.5105, 5.02242], [7.607052, -0.0, 1.772337], [1.506796, 1.5105, 1.763233], [3.235129, 0.0, 3.860985], [9.295034, 1.5105, 3.823878], [10.797011, -0.0, 1.14217], [4.766018, 1.5105, 1.174927], [-0.009264, 0.0, 4.449991], [6.139449, 1.5105, 4.48781]]}}, {"material": "β-AlIn₀.₂₅Ga₀.₇₅O₃", "is_an_ordered_model_of_an_alloy": true, "strains_along_the_cell_vectors_in_the_plane_percent": [0.0, 0.0], "principal_strains_in_the_plane_percent": [0.0, 0.0], "strain_along_the_growth_percent": 0.26, "mean_bonds_A": {"In–O": 2.13, "Al–O": 1.952, "Ga–O in tetrahedra": 1.84, "Al–O in tetrahedra": 1.796}, "electronic_permittivity_r2scan": 3.4, "share_of_exact_exchange": 0.294, "orbitals_of_the_edges_r2scan": {"valence": {"O 2p": 0.98, "Al 3p": 0.007}, "conduction": {"O 2s": 0.286, "O 2p": 0.091, "In 5s": 0.165, "Al 3s": 0.138, "Al 3p": 0.008, "Ga 4s": 0.297, "Ga 4p": 0.012}}, "gap_eV": {"r²SCAN": 3.461, "HSE06": 4.567, "dielectric-dependent hybrid": 5.752, "that hybrid with spin–orbit coupling": 5.753}, "structure_before_relaxing_A": {"symbols": ["O", "O", "O", "O", "O", "O", "O", "O", "O", "O", "O", "O", "In", "Al", "Al", "Al", "Ga", "Ga", "Al", "Ga"], "cell": [[12.213, 0.0, 0.0], [0.0, 3.021, 0.0], [-1.3407, 0.0, 5.608994]], "positions": [[1.867668, 0.0, 0.616989], [7.974168, 1.5105, 0.616989], [5.713088, 0.0, 1.441511], [11.819588, 1.5105, 1.441511], [9.514265, 0.0, 2.45113], [3.407765, 1.5105, 2.45113], [1.358035, 0.0, 3.157864], [7.464535, 1.5105, 3.157864], [5.159212, 0.0, 4.167482], [-0.947288, 1.5105, 4.167482], [9.004632, 0.0, 4.992005], [2.898132, 1.5105, 4.992005], [7.6396, 0.0, 1.761224], [1.5331, 1.5105, 1.761224], [3.2327, 0.0, 3.84777], [9.3392, 1.5105, 3.84777], [10.838986, 0.0, 1.149844], [4.732486, 1.5105, 1.149844], [0.033313, 0.0, 4.45915], [6.139813, 1.5105, 4.45915]]}, "structure_after_relaxing_A": {"symbols": ["O", "O", "O", "O", "O", "O", "O", "O", "O", "O", "O", "O", "In", "Al", "Al", "Al", "Ga", "Ga", "Al", "Ga"], "cell": [[12.213, 0.0, 0.0], [0.0, 3.021, 0.0], [-1.361037, 0.0, 5.623855]], "positions": [[1.814339, 0.0, 0.631163], [8.049692, 1.5105, 0.45228], [5.5299, 0.0, 1.360601], [11.905723, 1.5105, 1.499778], [9.663769, 0.0, 2.595006], [3.273381, 1.5105, 2.434654], [1.315947, 0.0, 3.191006], [7.547454, 1.5105, 3.334415], [5.007319, 0.0, 4.082457], [-0.859275, 1.5105, 4.254388], [9.188785, 0.0, 5.036431], [2.840918, 1.5105, 4.886369], [7.609742, 0.0, 1.796691], [1.491339, 1.5105, 1.782598], [3.136424, 0.0, 3.781387], [9.48557, 1.5105, 3.948454], [10.915428, 0.0, 1.206743], [4.534145, 1.5105, 1.057002], [0.049963, 0.0, 4.508423], [6.019066, 1.5105, 4.398702]]}}], "superlattice": {"thicknesses_A": {"β-Al₀.₂₅Ga₁.₇₅O₃": 14.0, "β-AlIn₀.₂₅Ga₀.₇₅O₃": 14.1}, "atoms_held": [1, 4, 7, 10, 13, 16, 19, 21, 23, 25, 26, 28, 31, 34, 37, 39, 41, 44, 46, 48, 51, 53, 54, 56, 58, 60, 63, 66, 69, 72, 75, 78, 80, 82, 85, 88, 91, 93, 95, 98], "structure_before_relaxing_A": {"symbols": ["O", "O", "O", "O", "O", "O", "O", "O", "O", "O", "O", "O", "O", "O", "O", "O", "O", "O", "O", "O", "O", "O", "O", "O", "O", "O", "O", "O", "O", "O", "Al", "Al", "Al", "Ga", "Ga", "Ga", "Ga", "Ga", "Ga", "Ga", "Ga", "Ga", "Ga", "Ga", "Ga", "Ga", "Ga", "Ga", "Ga", "Ga", "O", "O", "O", "O", "O", "O", "O", "O", "O", "O", "O", "O", "O", "O", "O", "O", "O", "O", "O", "O", "O", "O", "O", "O", "O", "O", "O", "O", "O", "O", "In", "In", "Al", "Al", "Al", "Al", "Al", "Al", "Al", "Al", "Ga", "Ga", "Ga", "Ga", "Al", "Al", "Al", "Ga", "Ga", "Ga"], "cell": [[12.213, 0.0, 0.0], [0.0, 3.021, 0.0], [5.33124, 0.0, 28.094422]], "positions": [[1.848796, 0.0, 0.604147], [12.670129, 0.0, 6.218061], [11.278462, 0.0, 11.831975], [7.927935, 1.5105, 0.665675], [6.536268, 1.5105, 6.279589], [5.144601, 1.5105, 11.893503], [5.773175, 0.0, 1.457917], [4.381508, 0.0, 7.071831], [2.989841, 0.0, 12.685745], [11.79867, 1.5105, 1.433006], [10.407003, 1.5105, 7.04692], [9.015336, 1.5105, 12.660834], [9.430799, 0.0, 2.413372], [8.039132, 0.0, 8.027286], [6.647465, 0.0, 13.6412], [3.402076, 1.5105, 2.452058], [2.010409, 1.5105, 8.065972], [12.831742, 1.5105, 13.679886], [1.338803, 0.0, 3.164153], [12.160136, 0.0, 8.778067], [7.424839, 1.5105, 3.122542], [6.033172, 1.5105, 8.736456], [5.138576, 0.0, 4.186176], [3.746909, 0.0, 9.80009], [11.199622, 1.5105, 4.156325], [9.807955, 1.5105, 9.770239], [8.927792, 0.0, 4.986016], [7.536125, 0.0, 10.59993], [2.878016, 1.5105, 5.02242], [13.699349, 1.5105, 10.636334], [7.607052, 0.0, 1.772337], [6.215385, 0.0, 7.386251], [4.823718, 0.0, 13.000165], [1.506796, 1.5105, 1.763233], [12.328129, 1.5105, 7.377147], [10.936462, 1.5105, 12.991061], [3.235129, 0.0, 3.860985], [1.843462, 0.0, 9.474899], [9.295034, 1.5105, 3.823878], [7.903367, 1.5105, 9.437792], [10.797011, 0.0, 1.14217], [9.405344, 0.0, 6.756084], [8.013677, 0.0, 12.369998], [4.766018, 1.5105, 1.174927], [3.374351, 1.5105, 6.788841], [14.195684, 1.5105, 12.402755], [12.203736, 0.0, 4.449991], [10.812069, 0.0, 10.063905], [6.139449, 1.5105, 4.48781], [4.747782, 1.5105, 10.101724], [9.867653, 0.0, 17.477876], [8.506616, 0.0, 23.101731], [3.890006, 1.5105, 17.298993], [14.741969, 1.5105, 22.922848], [13.583214, 0.0, 18.207314], [12.222177, 0.0, 23.831169], [7.746037, 1.5105, 18.346491], [6.385, 1.5105, 23.970346], [5.504083, 0.0, 19.441719], [16.356046, 0.0, 25.065574], [11.326695, 1.5105, 19.281367], [9.965658, 1.5105, 24.905222], [10.730298, 0.0, 14.413864], [9.369261, 0.0, 20.037719], [8.008224, 0.0, 25.661574], [4.748805, 1.5105, 14.557273], [15.600768, 1.5105, 20.181128], [14.239731, 1.5105, 25.804983], [14.42167, 0.0, 15.305315], [13.060633, 0.0, 20.92917], [11.699596, 0.0, 26.553025], [8.555076, 1.5105, 15.477246], [7.194039, 1.5105, 21.101101], [5.833002, 1.5105, 26.724956], [6.390136, 0.0, 16.259289], [5.029099, 0.0, 21.883144], [15.881062, 0.0, 27.506999], [12.255269, 1.5105, 16.109227], [10.894232, 1.5105, 21.733082], [9.533195, 1.5105, 27.356937], [15.663056, 0.0, 18.643404], [14.302019, 0.0, 24.267259], [9.544653, 1.5105, 18.629311], [8.183616, 1.5105, 24.253166], [12.550775, 0.0, 15.004245], [11.189738, 0.0, 20.6281], [9.828701, 0.0, 26.251955], [6.686921, 1.5105, 15.171312], [5.325884, 1.5105, 20.795167], [16.177847, 1.5105, 26.419022], [6.755742, 0.0, 18.053456], [5.394705, 0.0, 23.677311], [12.587459, 1.5105, 17.903715], [11.226422, 1.5105, 23.52757], [9.464314, 0.0, 15.731281], [8.103277, 0.0, 21.355136], [6.74224, 0.0, 26.978991], [3.220417, 1.5105, 15.62156], [14.07238, 1.5105, 21.245415], [12.711343, 1.5105, 26.86927]]}, "structure_after_relaxing_A": {"symbols": ["O", "O", "O", "O", "O", "O", "O", "O", "O", "O", "O", "O", "O", "O", "O", "O", "O", "O", "O", "O", "O", "O", "O", "O", "O", "O", "O", "O", "O", "O", "Al", "Al", "Al", "Ga", "Ga", "Ga", "Ga", "Ga", "Ga", "Ga", "Ga", "Ga", "Ga", "Ga", "Ga", "Ga", "Ga", "Ga", "Ga", "Ga", "O", "O", "O", "O", "O", "O", "O", "O", "O", "O", "O", "O", "O", "O", "O", "O", "O", "O", "O", "O", "O", "O", "O", "O", "O", "O", "O", "O", "O", "O", "In", "In", "Al", "Al", "Al", "Al", "Al", "Al", "Al", "Al", "Ga", "Ga", "Ga", "Ga", "Al", "Al", "Al", "Ga", "Ga", "Ga"], "cell": [[12.213, 0.0, 0.0], [0.0, 3.021, 0.0], [5.33124, 0.0, 28.094422]], "positions": [[1.827204, -0.0, 0.540393], [12.670129, 0.0, 6.218061], [11.256558, 0.0, 11.858448], [7.880222, 1.5105, 0.659243], [6.536268, 1.5105, 6.279589], [5.186133, 1.5105, 11.91309], [5.749607, -0.0, 1.425015], [4.381508, 0.0, 7.071831], [3.020655, 0.0, 12.717315], [11.810325, 1.5105, 1.495874], [10.407003, 1.5105, 7.04692], [9.006483, 1.5105, 12.665211], [9.418288, -0.0, 2.40134], [8.039132, 0.0, 8.027286], [6.70308, 0.0, 13.729213], [3.397934, 1.5105, 2.419653], [2.010409, 1.5105, 8.065972], [12.818091, 1.5105, 13.695644], [1.345685, 0.0, 3.159707], [12.160136, 0.0, 8.778067], [7.416869, 1.5105, 3.118489], [6.033172, 1.5105, 8.736456], [5.136773, -0.0, 4.178479], [3.746909, 0.0, 9.80009], [11.191637, 1.5105, 4.173236], [9.807955, 1.5105, 9.770239], [8.927792, 0.0, 4.986016], [7.534687, 0.0, 10.608554], [2.878016, 1.5105, 5.02242], [13.710605, 1.5105, 10.651427], [7.582509, -0.0, 1.775892], [6.215385, 0.0, 7.386251], [4.883003, 0.0, 13.03994], [1.518689, 1.5105, 1.725776], [12.328129, 1.5105, 7.377147], [10.90849, 1.5105, 13.024988], [3.226859, -0.0, 3.850163], [1.843462, 0.0, 9.474899], [9.293529, 1.5105, 3.821047], [7.903367, 1.5105, 9.437792], [10.825938, 0.0, 1.169776], [9.405344, 0.0, 6.756084], [8.007486, 0.0, 12.383621], [4.741377, 1.5105, 1.117226], [3.374351, 1.5105, 6.788841], [14.202329, 1.5105, 12.420261], [12.203736, 0.0, 4.449991], [10.812279, 0.0, 10.078789], [6.139449, 1.5105, 4.48781], [4.754207, 1.5105, 10.116463], [9.841194, -0.0, 17.462403], [8.506616, 0.0, 23.101731], [3.931947, 1.5105, 17.290596], [14.741969, 1.5105, 22.922848], [13.583214, 0.0, 18.207314], [12.217777, -0.0, 23.820238], [7.746037, 1.5105, 18.346491], [6.394204, 1.5105, 23.980645], [5.504083, 0.0, 19.441719], [16.338834, -0.0, 25.045151], [11.326695, 1.5105, 19.281367], [9.983305, 1.5105, 24.926625], [10.751484, 0.0, 14.460778], [9.369261, 0.0, 20.037719], [8.037588, 0.0, 25.678215], [4.735736, 1.5105, 14.390623], [15.600768, 1.5105, 20.181128], [14.229478, 1.5105, 25.838099], [14.470283, 0.0, 15.355858], [13.060633, 0.0, 20.92917], [11.760306, 0.0, 26.580001], [8.505622, 1.5105, 15.415472], [7.194039, 1.5105, 21.101101], [5.801446, 1.5105, 26.6894], [6.355768, -0.0, 16.219623], [5.029099, 0.0, 21.883144], [15.833454, -0.0, 27.471735], [12.27642, 1.5105, 16.120772], [10.894232, 1.5105, 21.733082], [9.638, 1.5105, 27.420499], [15.663056, 0.0, 18.643404], [14.277403, -0.0, 24.278343], [9.544653, 1.5105, 18.629311], [8.203761, 1.5105, 24.261604], [12.612047, 0.0, 15.036888], [11.189738, 0.0, 20.6281], [9.87861, 0.0, 26.296963], [6.606598, 1.5105, 15.106581], [5.325884, 1.5105, 20.795167], [16.148457, 1.5105, 26.390682], [6.744252, -0.0, 18.029686], [5.394705, 0.0, 23.677311], [12.595704, 1.5105, 17.910441], [11.226422, 1.5105, 23.52757], [9.420898, -0.0, 15.721668], [8.103277, 0.0, 21.355136], [6.716746, -0.0, 26.918236], [3.295712, 1.5105, 15.587451], [14.07238, 1.5105, 21.245415], [12.745784, 1.5105, 26.987258]]}}, "run_times": ["r²SCAN relaxation of a strained layer in the DFT code, 2 runs (20 atoms): 25 to 29 s each on 16 vCPUs (AMD EPYC).", "r²SCAN bands and permittivity of a strained layer in the DFT code, 2 runs (20 atoms): 90 to 150 s each on 16 vCPUs (AMD EPYC).", "r²SCAN, HSE06, dielectric-dependent hybrid and spin–orbit levels of a strained layer in the DFT code, 2 runs (20 atoms): 78 to 117 s each on 16 vCPUs (AMD EPYC).", "r²SCAN relaxation of the superlattice (100 atoms): 75 s on 16 vCPUs (AMD EPYC)."]}